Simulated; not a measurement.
{"formula": "K6Si2OS6", "space_group": "P2_1/c", "property": "surface energy and band edges", "of": {"face": "(1 0 0)", "termination": "half a plane of K, with S at 1.39 Å beneath it as cut"}, "method": {"name": "r²SCAN+rVV10 on a slab", "program": "dft"}, "notes": ["The cut leaves half of one plane on each side, and a face that ends in a whole plane can have very different values.", "The cut breaks 16.6 K–S (3.11 to 3.27 Å) bonds per nm², for the two new faces together.", "The slab is bare and stoichiometric. A learned potential (PET-OMat) chose its cut and starting positions, from which r²SCAN+rVV10 relaxed it, with its middle held.", "The remaining notes are on the crystal's structure and ground state.", "The gap in r²SCAN+rVV10 is typically 20 to 30% too narrow, by our tests."], "caution": "Some of these results are doubtful; see the notes after them.", "structure": {"cell": {"a": 8.623, "b": 11.625, "c": 8.285, "beta": 111.44}, "sites": [["K", "4e", 0.0494, 0.2195, 0.6916], ["K", "4e", 0.2692, 0.5629, 0.2821], ["K", "4e", 0.4954, 0.1707, 0.4892], ["Si", "4e", 0.1851, 0.5106, 0.6508], ["O", "2a", 0, 0, 0], ["S", "4e", 0.1623, 0.0237, 0.3925], ["S", "4e", 0.259, 0.682, 0.6312], ["S", "4e", 0.3313, 0.1161, 0.0885]], "relaxed_in": "r²SCAN+rVV10", "starting_structure": "a calculated one from the Materials Project", "slab": {"atoms": 90, "thickness_A": 24.1, "surface_cell": {"a": 8.28, "b": 11.62, "gamma": 90.0}}}, "values": {"surface_energy_J_per_m2": null, "ionisation_energy_eV": null, "electron_affinity_eV": null}, "ground_state": {"method": "r²SCAN+rVV10", "program": "dft", "energy_above_hull_meV_per_atom": 0, "magnetic_order": "none"}, "notes_on_the_results": {"notes": ["More than 3.5 Å below the face, neighbouring atoms move 0.8 Å against each other as the slab relaxes, so it may no longer be a piece of this crystal. So its figures are unreliable, and none is given as a value."], "on_the_method": {"known_error": "None applies, since it gives no value."}}, "run_times": {"this_property": ["The learned potential PET-OMat, first guess at the structure, which DFT may not use (30 atoms): 13 s on 4 vCPUs (AMD EPYC).", "The learned potential PET-OMat, screening and relaxations of candidate slabs, 3 runs (at most 128 atoms): from 3.4 min (1 face) to 16 min (14 faces) on 16 vCPUs, summing to 24 min.", "r²SCAN+rVV10 relaxation in a fixed cell, 10 runs (4 k-points, cell with vacuum): from 17 s (30 atoms, 6 steps) to 1.8 min (90 atoms, 9 steps) on 16 vCPUs (AMD EPYC), summing to 10 min.", "r²SCAN+rVV10 single point, 14 runs: from 9 s (30 atoms, 18 k-points) to 54 s (90 atoms, 6 k-points, cell with vacuum) on 16 vCPUs (AMD EPYC), summing to 6.9 min.", "r²SCAN+rVV10 single point (30 atoms, 4 k-points, cell with vacuum): 33 s on 4 vCPUs (AMD EPYC).", "r²SCAN+rVV10 single point with band energies, 6 runs: from 7 s (30 atoms, 12 k-points, bands at 1 k-point) to 2.2 min (90 atoms, 6 k-points, bands at 14 k-points, cell with vacuum) on 16 vCPUs (AMD EPYC), summing to 8.2 min.", "r²SCAN+rVV10 single point with band energies (30 atoms, 8 k-points, bands at 1 k-point): 25 s on 4 vCPUs (AMD EPYC).", "HSE06 single point (30 atoms, 8 k-points): 20 s on 32 vCPUs (AMD EPYC).", "HSE06 single point, 2 runs (cell with vacuum): 35 s (30 atoms, 4 k-points) and 92 s (60 atoms, 2 k-points) on 16 vCPUs (AMD EPYC).", "Together these used 14 vCPU-hours.", "These runs were for 5 cuts of its faces together."]}}